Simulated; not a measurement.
{"formula": "Cu3VS4", "space_group": "P-43m", "property": "the optical frequencies, with the atoms that move in each", "method": {"name": "lattice dynamics at Γ, starting from the crystal as relaxed in BLYP", "program": "our DFT code", "run_in": "BLYP", "as_run": ["Our DFT code calculated the vibrations at Γ by perturbation theory in BLYP, for the relaxed crystal."], "in_general": "The harmonic frequencies at the zone centre of the primitive cell are calculated in the ground state's own method and magnetic order, for a metal or an insulator. They leave out the longitudinal shift, anharmonicity and the rest of the zone, so they can't show that a crystal is stable. Against 15 or more crystals' measurements, r²SCAN's and HSE06's highest frequency was typically 2 or 3% off, more if soft. Our DFT code gives the force constants, or VASP the forces on displaced atoms, from which our own scripts take them. The scripts impose the crystal's symmetry and the acoustic sum rule, and find the modes."}, "notes": ["Our DFT code calculated the vibrations at Γ by perturbation theory in BLYP, for the relaxed crystal."], "values": {"lowest_optical_vibration_at_Γ_in_cm⁻¹": 85, "highest_vibration_at_Γ_without_the_longitudinal_shift_in_cm⁻¹": 417}, "structure": {"cell": {"a": 5.576}, "sites": [["Cu", "3c", 0, 0.5, 0.5], ["V", "1b", 0.5, 0.5, 0.5], ["S", "4e", 0.2687, 0.2687, 0.2687]], "relaxed_in": "BLYP", "starting_structure": "a measured one from the Crystallography Open Database"}, "notes_on_the_results": {"notes": ["Optical vibrations at Γ in cm⁻¹, each with the element that has the largest share of its kinetic energy: 85 (×3, 90% Cu), 133 (×3, 92% Cu), 179 (×3, 46% Cu), 223 (×3, 90% S), 259 (×3, 86% S), 278 (×2, 100% S), 372 (100% S), 417 (×3, 49% V). In a polar crystal these are the transverse frequencies.", "Each element's frequency in cm⁻¹, if one of its atoms moved in every primitive cell, all in step, with the other atoms held, as a root mean square over sites and directions: Cu 132, V 314 and S 272. The root mean square of all the frequencies at Γ, with the three acoustic ones as zero, is 236 cm⁻¹."]}, "run_times": {"this_calculation": ["Our DFT code, BLYP DFPT Γ-point phonons with their ground state (8 atoms, 128 k-points): 82 s on 4 vCPUs (Intel Xeon)."]}}